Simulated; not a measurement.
{"formula": "SrAl2Se4", "space_group": "Cccm", "property": "Seebeck coefficient against doping and temperature", "of": {"carriers": "holes"}, "method": {"name": "Boltzmann equation at a constant relaxation time, on HSE06's bands with spin–orbit coupling, as our own script fitted them to its levels and r²SCAN's", "program": "The DFT code and BoltzTraP2 26.3.1"}, "notes": ["BoltzTraP2 interpolated the bands from 247 k-points that symmetry leaves distinct, and misses further points near the edges by about 2 meV.", "Each mass is that of one parabolic band with as many holes and the same conductivity or Seebeck coefficient.", "The values without an axis are for grains of all orientations side by side.", "While one sign of carrier conducts, the coefficient depends on how the relaxation time changes with energy, and not on its length. The second set of values has scattering in proportion to the density of states, which in doped crystals missed measurements by more, nearly always falling short, and sometimes had the wrong sign.", "The highest power factor is sought among the dopings of 10¹⁷ to 10²¹ per cm³ that give the coefficient the carriers' own sign, and leave the Fermi level within 0.5 eV of the gap.", "Doping only moves the Fermi level in the static crystal's bands, which is crude at 10²¹ per cm³. Phonon drag and polarons are left out, and whether the crystal can be so doped or so heated isn't calculated.", "The remaining notes are on the crystal's structure and ground state.", "The gap in r²SCAN+rVV10 is typically 20 to 30% too narrow, by our tests."], "caution": "Some of these results are doubtful; see the notes after them.", "values": {"net_doping_per_cm3": [1e+18, 1e+19, 1e+20, 1e+21], "seebeck_coefficient_microvolt_per_K": {"300 K": [615, 417, 225, 64], "600 K": [693, 494, 298, 113], "900 K": [734, 535, 338, 146]}, "seebeck_coefficient_with_scattering_by_density_of_states_microvolt_per_K": {"300 K": [566, 369, 184, 45], "600 K": [653, 455, 260, 81], "900 K": [695, 497, 299, 108]}, "seebeck_coefficient_by_axis_microvolt_per_K": {"a": {"300 K": [626, 428, 234, 70], "600 K": [703, 505, 308, 122], "900 K": [744, 546, 348, 156]}, "b": {"300 K": [591, 394, 204, 54], "600 K": [673, 475, 279, 100], "900 K": [717, 519, 322, 133]}, "c": {"300 K": [658, 459, 256, 72], "600 K": [712, 514, 315, 120], "900 K": [744, 545, 347, 149]}}, "conductivity_over_relaxation_time_1e18_per_ohm_m_s": {"300 K": [0.027, 0.27, 2.7, 23], "600 K": [0.024, 0.24, 2.4, 21], "900 K": [0.021, 0.21, 2.1, 19]}, "conductivity_over_relaxation_time_by_axis_1e18_per_ohm_m_s": {"a": {"300 K": [0.023, 0.23, 2.3, 22], "600 K": [0.022, 0.22, 2.2, 21], "900 K": [0.021, 0.21, 2.0, 19]}, "b": {"300 K": [0.041, 0.41, 3.8, 26], "600 K": [0.031, 0.31, 3.0, 23], "900 K": [0.025, 0.25, 2.4, 20]}, "c": {"300 K": [0.017, 0.17, 1.9, 21], "600 K": [0.019, 0.19, 1.9, 19], "900 K": [0.018, 0.18, 1.8, 17]}}, "fermi_level_below_the_valence_band_top_eV": {"300 K": [-0.12, -0.06, 0.01, 0.13], "600 K": [-0.3, -0.18, -0.05, 0.11], "900 K": [-0.5, -0.32, -0.13, 0.08]}, "conductivity_mass_in_electron_masses": {"300 K": [1.0, 1.0, 1.1, 1.2], "600 K": [1.2, 1.2, 1.2, 1.3], "900 K": [1.3, 1.3, 1.4, 1.5]}, "seebeck_mass_in_electron_masses": {"300 K": [2.6, 2.6, 2.6, 2.2], "600 K": [2.3, 2.3, 2.3, 2.1], "900 K": [2.1, 2.1, 2.1, 2.0]}, "highest_power_factor_over_relaxation_time_1e10_W_per_m_K2_s": {"300 K": 15, "600 K": 31, "900 K": 41}, "doping_at_that_power_factor_per_cm3": {"300 K": 3e+20, "600 K": 5e+20, "900 K": 7e+20}, "seebeck_coefficient_at_that_power_factor_microvolt_per_K": {"300 K": 153, "600 K": 168, "900 K": 176}, "gap_of_these_bands_eV": 4.05}, "structure": {"cell": {"a": 6.204, "b": 10.927, "c": 10.959}, "sites": [["Sr", "4a", 0, 0, 0.25], ["Al", "8l", 0.001, 0.2591, 0], ["Se", "8k", 0.25, 0.25, 0.1672], ["Se", "8l", 0.2365, 0.9167, 0]], "relaxed_in": "r²SCAN+rVV10", "starting_structure": "a calculated one from the Materials Project"}, "ground_state": {"method": "r²SCAN+rVV10", "program": "dft", "energy_above_hull_meV_per_atom": 0, "magnetic_order": "none"}, "notes_on_the_results": {"notes": ["The bands are r²SCAN's, corrected by a fit to HSE06's own levels at 49 k-points. Near the edges the fit misses a point that is left out of it by about 17 meV, on average.", "The bands have a gap of 4.05 eV, against a gap of 3.64 eV in r²SCAN with spin–orbit coupling.", "Within 0.3 eV of their top, the valence bands have maxima at Γ (one valley), at the zone-boundary point k = (0, 0, 0.5) (one valley, 0.01 eV lower), at Γ (one valley, 0.03 eV lower) and at the zone-boundary point k = (0, 1, 0) (one valley, 0.21 eV lower). Here k is in the reciprocal axes of the conventional cell. Near the conduction band's bottom the fit misses one of HSE06's own levels by 33 meV. Valleys with a barrier of under 15 meV between them count as one."], "on_the_method": {"known_error": "In our only tests with gaps over 1 eV in r²SCAN, on three oxides and TiCoSb, whose gaps reach 2.2 eV, it fell short of all 14 measured coefficients, typically by a third."}}, "run_times": {"this_property": ["r²SCAN single point, 2 runs (14 atoms): 10 s (32 k-points) and 17 s (108 k-points) on 4 vCPUs (AMD EPYC).", "r²SCAN single point with band energies (14 atoms, 32 k-points, bands at 57 k-points): 11 s on 16 vCPUs (AMD EPYC).", "r²SCAN single point with band energies (14 atoms, 32 k-points, bands at 26 k-points): 15 s on 4 vCPUs (AMD EPYC).", "r²SCAN+SOC single point with band energies, 8 runs (14 atoms, 32 k-points): from 14 s (bands at 7 k-points) to 52 s (bands at 70 k-points) on 16 vCPUs (AMD EPYC), summing to 4.2 min.", "Gaussian-process model of a hybrid's correction to the bands, 4 runs: 1 to 2 s each on 4 vCPUs (Intel Xeon), summing to 6 s.", "HSE06+SOC single point with band energies, 4 runs (14 atoms, 16 k-points, light settings): from 1.9 min (bands at 9 k-points) to 2.4 min (bands at 12 k-points) on 32 vCPUs (AMD EPYC), summing to 8.3 min.", "BoltzTraP2, band interpolation and Boltzmann transport (14 atoms, 16 bands, 247 irreducible k-points): 10 s on 4 vCPUs (Intel Xeon).", "BoltzTraP2, band interpolation and search for valleys (14 atoms, 16 bands, 247 irreducible k-points): 6 s on 4 vCPUs (Intel Xeon).", "Together these used 5.7 vCPU-hours."]}}